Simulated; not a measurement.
{"formula": "LiRhZnSn", "space_group": "F-43m", "property": "optical response and colour of a metal", "method": {"name": "r²SCAN", "program": "dft", "known_error": "In our tests on 21 metals, its reflectance near 633 nm missed the measured one by 4 percentage points in the median, but by 19 to 28 in copper, TiN and AuAl₂, and in an earlier test by 38 in VN."}, "notes": ["The spectrum is that of independent particles, without local fields or spin–orbit coupling. The free electrons' damping isn't calculated, but taken as 0.1 eV. The transitions between bands are smeared by 0.1 eV, and their lifetimes, which would smooth peaks and dips, are left out.", "A reflectance is a flat surface's at normal incidence, and the colour is that of its mirror reflection in daylight. They and ε are means over polarisations. The film is free-standing and has that mean ε, and the sunlight is AM1.5G. The sphere is far smaller than the wavelength, and a value for a range is a mean over photon energy. The dip is the lowest clear local minimum from 390 to 750 nm, and its place is only rough.", "The lowest plasmon is taken as the first energy at which ε₁ rises through zero with an ε₂ under 2, or under 5 if that zero is sharp. The strongest peak of energy loss can lie far higher. Over 8 eV ε₁ often grazes zero, so the plasmon can be many eV wide, and another zero could have counted. Its energy hasn't been tested against measurement."], "values": {"unscreened_plasma_energy_of_free_electrons_eV": 7.26, "lowest_plasmon_eV": 12.86, "interband_onset_eV": null, "reflectance_percent": {"450 nm": 43, "550 nm": 41, "633 nm": 37, "650 nm": 40}, "permittivity_at_633_nm": {"ε1": -0.55, "ε2": 6.7}, "dip_in_reflectance": {"wavelength_nm": 620, "reflectance_percent": 37}, "interband_ε2": {"0.5 eV": 33, "0.75 eV": 16, "1 eV": 6.3, "1.25 eV": 3.7, "1.5 eV": 2.5, "2 eV": 6.7, "3 eV": 11, "5 eV": 7.0}, "plasmonic_quality_−ε1/ε2_at_633_nm": 0.08, "colour_CIELAB": {"L*": 70, "a*": -1, "b*": -2, "C*": 3}, "sunlight_absorbed_by_an_opaque_piece_percent": 33, "daylight_through_a_10_nm_film_percent": 43, "absorption_of_a_small_sphere_in_water_um2_per_um3": {"400 to 700 nm": 24, "700 to 1350 nm": 6.3}, "mean_interband_ε2_from_800_to_2500_nm": 10}, "structure": {"cell": {"a": 6.233}, "sites": [["Li", "4a", 0, 0, 0], ["Rh", "4b", 0.5, 0.5, 0.5], ["Zn", "4c", 0.25, 0.25, 0.25], ["Sn", "4d", 0.75, 0.75, 0.75]], "relaxed_in": "r²SCAN", "starting_structure": "a calculated one from the Open Quantum Materials Database"}, "ground_state": {"method": "r²SCAN", "program": "dft", "energy_above_hull_meV_per_atom": 12, "magnetic_order": "none"}, "notes_on_the_results": {"notes": ["The mean ε₁ first rises through zero at 2.00 eV, but with an ε₂ of 7.3 that is too damped to count as a plasmon. The lowest zero that is sharp, or has little loss, is the plasmon at 12.86 eV.", "Up to 8 eV, the mean ε₂ of the transitions between bands has local peaks of 11 at 3.0 eV and 13 at 6.4 eV. It is already over 1 at 0.3 eV, the lowest energy that is looked at, so no onset is given. A clear window, in which it stays under 1 just above the plasmon, is looked for only where the plasmon lies under 5 eV.", "Between 0.5 and 5 eV, a small sphere of it in water absorbs with its most prominent peak at 4.03 eV, where its cross-section for each volume is 61 μm² per μm³ and ε is −0.74 + 5.7i. The sphere's plasmon needs ε₁ near −3.5 and a small ε₂."]}, "run_times": {"this_property": ["r²SCAN single point with independent-particle optics (4 atoms, 1,024 k-points, 49 bands, k·p interpolation between the k-points): 14 s on 4 vCPUs (Intel Xeon)."]}}